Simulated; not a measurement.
{"formula": "La6RhBi2", "space_group": "P-62m", "property": "magnetic ground state among collinear orders", "method": {"name": "r²SCAN+rVV10", "program": "dft", "known_error": "On metals with no moment on V to Ni or in an f shell in our tests, it told rightly whether a magnet has a net moment or is an antiferromagnet in 4 of 7, gave moments to 7 of 18 that have no magnetic order, and made weak magnets' moments several times too large. Its competing phases and elements may have used any of our builds. Put on one zero, their energies agreed within 0.13 meV per atom in nine of ten, but about one magnetic run in fifty ended in another state."}, "notes": ["The moments are spins alone, and a site's is that within a sphere whose radius is about 0.4 of its atom's shortest bond.", "A label such as La1 counts that element's sites, in the structure's order.", "The values with spin–orbit coupling rest on a further run, with no atom moved and the spins started along c. All the others leave it out.", "r²SCAN+rVV10 can give a metal moments that are too large, or that the real one lacks, and can choose the wrong order."], "caution": "Some of these results are doubtful; see the notes after them.", "values": {"magnetic_order": "ferromagnetic", "kind_of_order_is_decided_in_this_method": false, "net_moment_μB_per_formula_unit": 1.63, "magnetisation_T": 0.066, "site_moments_μB": {"La1": [0.29, -0.12], "La2": [0.17, 0.01]}, "spin_polarisation_at_fermi_level_percent": -23, "with_spin_orbit": {"sizes_of_spin_moments_μB": {"La": {"from": 0.0, "to": 0.27}}, "net_spin_moment_μB_per_formula_unit": 1.45}, "without_it_on_the_same_k_points": {"sizes_of_spin_moments_μB": {"La": {"from": 0.0, "to": 0.27}}, "net_spin_moment_μB_per_formula_unit": 1.45}, "list_of_orders": [{"order": "spins opposed in none of the La1–La2 pairs at 3.80 Å and 1/3 of the La1–La1 pairs at 4.62 Å", "energy_meV_per_magnetic_atom": -10.7}, {"order": "spins opposed in 1/3 of the La1–La2 pairs at 3.80 Å and 2/3 of the La1–La1 pairs at 4.62 Å", "energy_meV_per_magnetic_atom": -8.0}, {"order": "parallel spins", "energy_meV_per_magnetic_atom": 0}]}, "structure": {"cell": {"a": 8.852, "c": 4.236}, "sites": [["La", "3f", 0.4096, 0, 0], ["La", "3g", 0.7644, 0, 0.5], ["Rh", "1a", 0, 0, 0], ["Bi", "2d", "1/3", "2/3", 0.5]], "relaxed_in": "r²SCAN+rVV10", "starting_structure": "a calculated one from the Alexandria database"}, "ground_state": {"method": "r²SCAN+rVV10", "program": "dft", "energy_above_hull_meV_per_atom": 41}, "notes_on_the_results": {"notes": ["By their coarse meshes of k-points, the list's energies can be several meV off.", "The polarisation is averaged over about 0.1 eV, and is negative since it favours the minority spin.", "The magnetic order is undecided, since the lowest states are too close to rank with confidence. One of them has opposed spins and no net moment, and the values are for another.", "This is the lowest state found from seven collinear starts. The list's distances and energies, per magnetic atom, are from rougher runs with fewer k-points, on the structure relaxed from parallel spins. With the two compared states relaxed and with the full k-points, the best other state lies 1.6 meV per magnetic atom higher. The list leaves out further states, from +4.8 up. The atoms that count as magnetic here are half of the La.", "In its magnetic order, a distortion strains the crystal by up to 0.6% and shifts atoms by up to 0.07 Å, which is averaged out in the structure that is given."]}}